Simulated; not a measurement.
{"material": "LaScO₃/K₀.₅Na₀.₅SbO₃ on KTa₀.₅Nb₀.₅O₃(001)", "family": "junctions of perovskite oxides", "design": {"substrate": "KTa0.5Nb0.5O3", "face": "001", "first": "LaScO3", "second": "K0.5Na0.5SbO3"}, "junction": "LaScO₃/K₀.₅Na₀.₅SbO₃ on KTa₀.₅Nb₀.₅O₃(001)", "structure": "perovskite", "substrate": "KTa₀.₅Nb₀.₅O₃", "face": "(001)", "method": {"program": "dft", "version": "0.2.0 for most permittivities and relaxations of superlattices", "settings": "PAW at 520 eV. Each layer is relaxed in r²SCAN as a strained bulk crystal. Its band edges are those of a dielectric-dependent hybrid, which is PBE0 with its share of exact exchange set once to the inverse of the layer's electronic permittivity in r²SCAN. r²SCAN adds the shifts from a finer k-mesh and from spin–orbit coupling. The potentials at the atoms of an r²SCAN superlattice line up the two layers, whose middles are held while the interfaces relax, and the barriers are the mean of its two interfaces'."}, "check_against_measurements": {"summary": "The barrier for holes was compared with five measured junctions (Schafranek et al., 2011; Treske et al., 2015; Baniecki et al., 2017; Kim et al., 2019; Hoffmann et al., 2026), which are too few for a verdict. Two of the five are photoemission values that their authors think 0.3 and 0.4 eV too small, and two more junctions were left out since laboratories disagree. Its mean error was 0.58 eV in a value, more than the measured values' mean size of 0.34 eV, and 0.43 eV in a change between two junctions, which beats predicting no change (0.73 eV) only through one of the five. Two barriers calculated as 1.1 eV were measured as 0.16 and 0.30 eV, and one calculated as −0.54 eV as 0.15 eV. HSE06, which hadn't been chosen beforehand, did better on the same five, with 0.37 eV in a value and 0.16 eV in a change. The barrier for electrons did worse than predicting no change, with a mean error of 1.2 eV on six junctions, whose values were derived from valence offsets and gaps, or from tunnelling fits that their authors call underestimates (Kim et al., 2017 and 2019; Cho et al., 2021). Alloys and the gaps are unchecked.", "properties": {"barrier for holes": {"bar": "missed, with too few cases, an error in a change of 0.43 eV, against a bar of 0.35 and 0.73 for predicting no change, and an error in a value of 0.58 eV, against a bar of 0.17", "least_change_taken_as_resolved": "0.75 eV"}}, "failed": {"barrier for electrons": "an error in a change of 0.83 eV, against a bar of 0.13 and 0.27 for predicting no change"}}, "warnings": "An alloy is one small ordered cell, the interfaces are undoped, and the atoms don't vibrate. Whether a layer could be grown, or would relax its strain, separate or take another structure, is untested. Each bulk layer keeps a centre of inversion, so a ferroelectric is calculated unpolarised. The superlattice's free planes can polarise. In five junctions with a titanate, barring their moves in the plane changed the r²SCAN line-up by up to 0.05 eV. Relaxed in the DFT code's r²SCAN, eleven alloys' lattice constants lay from 0.1% below to 0.8% above the interpolated ones, so an alloy's strains can be out by that much. Two B cations in equal amounts are in rock-salt order, whose gap may be far from a random alloy's. The layers share an AO plane at one interface and a BO₂ plane at the other, and the barriers are the mean of the two. Those planes leave no charge even where the cations' valences differ, so any electron gas is left out.", "definitions": "The barrier for electrons is the second layer's conduction edge less the first's, and that for holes is the first's valence edge less the second's. Of the four methods, the last is the result, and the only one that the check against measurements speaks of. The substrate only sets the lattice in the plane. Strain is positive under tension, against a lattice that in an alloy is interpolated linearly between calculated ones.", "barriers_from_the_first_layer_into_the_second_eV": {"r²SCAN": {"electrons": -3.999, "holes": 0.298}, "HSE06": {"electrons": -4.785, "holes": 0.443}, "dielectric-dependent hybrid": {"electrons": -4.731, "holes": 0.455}, "that hybrid with spin–orbit coupling": {"electrons": -4.735, "holes": 0.463}}, "calculated_alignment": "staggered (type II)", "layers": [{"material": "LaScO₃", "is_an_ordered_model_of_an_alloy": false, "strains_along_the_cell_vectors_in_the_plane_percent": [-1.5, -1.5], "principal_strains_in_the_plane_percent": [-1.5, -1.5], "strain_along_the_growth_percent": 1.17, "mean_bonds_A": {"Sc–O": 2.091}, "mean_B_O_B_angles_degrees": {"in the plane": 148.7, "across the plane": 149.6}, "electronic_permittivity_r2scan": 4.65, "share_of_exact_exchange": 0.215, "orbitals_of_the_edges_r2scan": {"valence": {"O 2p": 0.959, "La 5p": 0.011, "La 5d": 0.019, "La 4f": 0.006}, "conduction": {"O 2p": 0.025, "Sc 3d": 0.631, "La 5d": 0.107, "La 4f": 0.236}}, "gap_eV": {"r²SCAN": 4.477, "HSE06": 5.813, "dielectric-dependent hybrid": 6.199, "that hybrid with spin–orbit coupling": 6.199}, "structure_before_relaxing_A": {"symbols": ["O", "O", "O", "O", "O", "O", "O", "O", "O", "O", "O", "O", "Sc", "Sc", "Sc", "Sc", "La", "La", "La", "La"], "cell": [[5.647, 0.0, 0.0], [0.0, 5.647, 0.0], [0.0, 0.0, 8.180854]], "positions": [[1.270575, 1.552925, -0.204539], [4.094075, 1.270575, 0.204539], [1.552925, 4.376425, -0.204539], [4.376425, 4.094075, 0.204539], [0.282326, 0.0, 2.045214], [2.541174, 2.8235, 2.045214], [1.270575, 1.552925, 4.294966], [4.094075, 1.270575, 3.885889], [1.552925, 4.376425, 4.294966], [4.376425, 4.094075, 3.885889], [-0.282326, 0.0, 6.135641], [3.105826, 2.8235, 6.135641], [0.0, 0.0, 0.0], [2.8235, 2.8235, 0.0], [0.0, 0.0, 4.090427], [2.8235, 2.8235, 4.090427], [2.8235, 0.0, 2.045214], [0.0, 2.8235, 2.045214], [2.8235, 0.0, 6.135641], [0.0, 2.8235, 6.135641]]}, "structure_after_relaxing_A": {"symbols": ["O", "O", "O", "O", "O", "O", "O", "O", "O", "O", "O", "O", "Sc", "Sc", "Sc", "Sc", "La", "La", "La", "La"], "cell": [[5.647, 0.0, 0.0], [0.0, 5.647, 0.0], [0.0, 0.0, 8.201629]], "positions": [[1.156442, 1.671082, 7.775843], [3.979942, 1.152418, 0.425786], [1.667058, 4.494582, 7.775843], [4.490558, 3.975918, 0.425786], [0.535953, 0.152757, 2.050407], [2.287547, 2.976257, 2.050407], [1.156442, 1.671082, 4.526601], [3.979942, 1.152418, 3.675029], [1.667058, 4.494582, 4.526601], [4.490558, 3.975918, 3.675029], [5.111047, -0.152757, 6.151222], [3.359453, 2.670743, 6.151222], [0.0, 0.0, -0.0], [2.8235, 2.8235, -0.0], [-0.0, 0.0, 4.100815], [2.8235, 2.8235, 4.100815], [2.883104, -0.217137, 2.050407], [-0.059604, 2.606363, 2.050407], [2.763896, 0.217137, 6.151222], [0.059604, 3.040637, 6.151222]]}}, {"material": "K₀.₅Na₀.₅SbO₃", "is_an_ordered_model_of_an_alloy": true, "strains_along_the_cell_vectors_in_the_plane_percent": [2.37, 2.37], "principal_strains_in_the_plane_percent": [2.37, 2.37], "strain_along_the_growth_percent": -0.32, "mean_bonds_A": {"Sb–O": 2.0}, "mean_B_O_B_angles_degrees": {"in the plane": 166.5, "across the plane": 160.7}, "electronic_permittivity_r2scan": 4.54, "share_of_exact_exchange": 0.22, "orbitals_of_the_edges_r2scan": {"valence": {"O 2p": 0.997}, "conduction": {"O 2s": 0.121, "O 2p": 0.579, "Sb 5s": 0.274, "K 4s": 0.011, "Na 3s": 0.013}}, "gap_eV": {"r²SCAN": 0.777, "HSE06": 1.471, "dielectric-dependent hybrid": 1.924, "that hybrid with spin–orbit coupling": 1.927}, "structure_before_relaxing_A": {"symbols": ["O", "O", "O", "O", "O", "O", "O", "O", "O", "O", "O", "O", "Sb", "Sb", "Sb", "Sb", "K", "Na", "K", "Na"], "cell": [[5.647, 0.0, 0.0], [0.0, 5.647, 0.0], [0.0, 0.0, 7.691909]], "positions": [[1.270575, 1.552925, -0.192293], [4.094075, 1.270575, 0.192293], [1.552925, 4.376425, -0.192293], [4.376425, 4.094075, 0.192293], [0.282357, 0.0, 1.922977], [2.541143, 2.8235, 1.922977], [1.270575, 1.552925, 4.038248], [4.094075, 1.270575, 3.653662], [1.552925, 4.376425, 4.038248], [4.376425, 4.094075, 3.653662], [-0.282357, 0.0, 5.768932], [3.105857, 2.8235, 5.768932], [0.0, 0.0, 0.0], [2.8235, 2.8235, 0.0], [0.0, 0.0, 3.845955], [2.8235, 2.8235, 3.845955], [2.8235, 0.0, 1.922977], [0.0, 2.8235, 1.922977], [2.8235, 0.0, 5.768932], [0.0, 2.8235, 5.768932]]}, "structure_after_relaxing_A": {"symbols": ["O", "O", "O", "O", "O", "O", "O", "O", "O", "O", "O", "O", "Sb", "Sb", "Sb", "Sb", "K", "Na", "K", "Na"], "cell": [[5.647, 0.0, 0.0], [0.0, 5.647, 0.0], [0.0, 0.0, 7.775712]], "positions": [[1.276195, 1.547096, 7.486314], [4.145147, 1.321961, 0.010874], [1.501853, 4.325039, 7.764838], [4.370805, 4.099904, 0.289398], [0.176531, 0.275974, 1.943928], [2.533383, 2.659996, 1.943928], [1.276195, 1.547096, 4.177254], [4.145147, 1.321961, 3.876982], [1.501853, 4.325039, 3.898731], [4.370805, 4.099904, 3.598458], [5.470469, -0.275974, 5.831784], [3.113617, 2.987004, 5.831784], [-0.0, -0.0, 0.0], [2.8235, 2.8235, 0.0], [-0.0, -0.0, 3.887856], [2.8235, 2.8235, 3.887856], [2.842967, -0.023178, 1.943928], [0.043854, 2.769956, 1.943928], [2.804033, 0.023178, 5.831784], [-0.043854, 2.877044, 5.831784]]}}], "superlattice": {"thicknesses_A": {"K₀.₅Na₀.₅SbO₃": 21.4, "LaScO₃": 26.7}, "atoms_held": [1, 3, 6, 8, 11, 14, 17, 20, 23, 26, 29, 31, 34, 36, 39, 42, 45, 48, 51, 53, 56, 59, 63, 66, 70, 73, 76, 79, 82, 85, 89, 92, 95, 98, 102, 105, 108, 111, 115, 118], "structure_before_relaxing_A": {"symbols": ["O", "O", "O", "O", "O", "O", "O", "O", "O", "O", "O", "O", "O", "O", "O", "O", "O", "O", "O", "O", "O", "O", "O", "O", "O", "O", "O", "O", "O", "O", "O", "O", "O", "Sb", "Sb", "Sb", "Sb", "Sb", "Sb", "Sb", "Sb", "Sb", "Sb", "Sb", "K", "K", "K", "Na", "Na", "Na", "K", "K", "Na", "Na", "Na", "O", "O", "O", "O", "O", "O", "O", "O", "O", "O", "O", "O", "O", "O", "O", "O", "O", "O", "O", "O", "O", "O", "O", "O", "O", "O", "O", "O", "O", "O", "O", "O", "O", "O", "O", "O", "O", "O", "O", "Sc", "Sc", "Sc", "Sc", "Sc", "Sc", "Sc", "Sc", "Sc", "Sc", "Sc", "Sc", "Sc", "La", "La", "La", "La", "La", "La", "La", "La", "La", "La", "La", "La", "La"], "cell": [[5.647, 0.0, 0.0], [0.0, 5.647, 0.0], [0.0, 0.0, 48.038502]], "positions": [[1.276195, 1.547096, 47.749104], [1.276195, 1.547096, 7.486314], [1.276195, 1.547096, 15.262026], [4.145147, 1.321961, 7.786586], [4.145147, 1.321961, 15.562298], [1.501853, 4.325039, 48.027628], [1.501853, 4.325039, 7.764838], [1.501853, 4.325039, 15.54055], [4.370805, 4.099904, 8.06511], [4.370805, 4.099904, 15.840822], [0.176531, 0.275974, 1.943928], [0.176531, 0.275974, 9.71964], [0.176531, 0.275974, 17.495352], [2.533383, 2.659996, 1.943928], [2.533383, 2.659996, 9.71964], [2.533383, 2.659996, 17.495352], [1.276195, 1.547096, 4.177254], [1.276195, 1.547096, 11.952966], [1.276195, 1.547096, 19.728678], [4.145147, 1.321961, 3.876982], [4.145147, 1.321961, 11.652694], [4.145147, 1.321961, 19.428406], [1.501853, 4.325039, 3.898731], [1.501853, 4.325039, 11.674443], [1.501853, 4.325039, 19.450155], [4.370805, 4.099904, 3.598458], [4.370805, 4.099904, 11.37417], [4.370805, 4.099904, 19.149882], [5.470469, 5.371026, 5.831784], [5.470469, 5.371026, 13.607496], [3.113617, 2.987004, 5.831784], [3.113617, 2.987004, 13.607496], [3.113617, 2.987004, 21.383208], [0.0, -0.0, -0.0], [0.0, -0.0, 7.775712], [0.0, -0.0, 15.551424], [2.8235, 2.8235, 7.775712], [2.8235, 2.8235, 15.551424], [0.0, -0.0, 3.887856], [0.0, -0.0, 11.663568], [0.0, -0.0, 19.43928], [2.8235, 2.8235, 3.887856], [2.8235, 2.8235, 11.663568], [2.8235, 2.8235, 19.43928], [2.842967, 5.623822, 1.943928], [2.842967, 5.623822, 9.71964], [2.842967, 5.623822, 17.495352], [0.043854, 2.769956, 1.943928], [0.043854, 2.769956, 9.71964], [0.043854, 2.769956, 17.495352], [2.804033, 0.023178, 5.831784], [2.804033, 0.023178, 13.607496], [5.603146, 2.877044, 5.831784], [5.603146, 2.877044, 13.607496], [5.603146, 2.877044, 21.383208], [1.156442, 1.671082, 23.007829], [1.156442, 1.671082, 31.209458], [1.156442, 1.671082, 39.411087], [3.979942, 1.152418, 23.859401], [3.979942, 1.152418, 32.06103], [3.979942, 1.152418, 40.262659], [3.979942, 1.152418, 0.425786], [1.667058, 4.494582, 23.007829], [1.667058, 4.494582, 31.209458], [1.667058, 4.494582, 39.411087], [4.490558, 3.975918, 23.859401], [4.490558, 3.975918, 32.06103], [4.490558, 3.975918, 40.262659], [4.490558, 3.975918, 0.425786], [0.535953, 0.152757, 25.484022], [0.535953, 0.152757, 33.685651], [0.535953, 0.152757, 41.88728], [2.287547, 2.976257, 25.484022], [2.287547, 2.976257, 33.685651], [2.287547, 2.976257, 41.88728], [1.156442, 1.671082, 27.960216], [1.156442, 1.671082, 36.161845], [1.156442, 1.671082, 44.363474], [3.979942, 1.152418, 27.108644], [3.979942, 1.152418, 35.310273], [3.979942, 1.152418, 43.511902], [1.667058, 4.494582, 27.960216], [1.667058, 4.494582, 36.161845], [1.667058, 4.494582, 44.363474], [4.490558, 3.975918, 27.108644], [4.490558, 3.975918, 35.310273], [4.490558, 3.975918, 43.511902], [5.111047, 5.494243, 21.383208], [5.111047, 5.494243, 29.584837], [5.111047, 5.494243, 37.786466], [5.111047, 5.494243, 45.988095], [3.359453, 2.670743, 29.584837], [3.359453, 2.670743, 37.786466], [3.359453, 2.670743, 45.988095], [0.0, -0.0, 23.433615], [0.0, -0.0, 31.635244], [0.0, -0.0, 39.836873], [2.8235, 2.8235, 23.433615], [2.8235, 2.8235, 31.635244], [2.8235, 2.8235, 39.836873], [2.8235, 2.8235, -0.0], [0.0, -0.0, 27.53443], [0.0, -0.0, 35.736059], [0.0, -0.0, 43.937688], [2.8235, 2.8235, 27.53443], [2.8235, 2.8235, 35.736059], [2.8235, 2.8235, 43.937688], [2.883104, 5.429863, 25.484022], [2.883104, 5.429863, 33.685651], [2.883104, 5.429863, 41.88728], [5.587396, 2.606363, 25.484022], [5.587396, 2.606363, 33.685651], [5.587396, 2.606363, 41.88728], [2.763896, 0.217137, 21.383208], [2.763896, 0.217137, 29.584837], [2.763896, 0.217137, 37.786466], [2.763896, 0.217137, 45.988095], [0.059604, 3.040637, 29.584837], [0.059604, 3.040637, 37.786466], [0.059604, 3.040637, 45.988095]]}, "structure_after_relaxing_A": {"symbols": ["O", "O", "O", "O", "O", "O", "O", "O", "O", "O", "O", "O", "O", "O", "O", "O", "O", "O", "O", "O", "O", "O", "O", "O", "O", "O", "O", "O", "O", "O", "O", "O", "O", "Sb", "Sb", "Sb", "Sb", "Sb", "Sb", "Sb", "Sb", "Sb", "Sb", "Sb", "K", "K", "K", "Na", "Na", "Na", "K", "K", "Na", "Na", "Na", "O", "O", "O", "O", "O", "O", "O", "O", "O", "O", "O", "O", "O", "O", "O", "O", "O", "O", "O", "O", "O", "O", "O", "O", "O", "O", "O", "O", "O", "O", "O", "O", "O", "O", "O", "O", "O", "O", "O", "Sc", "Sc", "Sc", "Sc", "Sc", "Sc", "Sc", "Sc", "Sc", "Sc", "Sc", "Sc", "Sc", "La", "La", "La", "La", "La", "La", "La", "La", "La", "La", "La", "La", "La"], "cell": [[5.647, 0.0, 0.0], [0.0, 5.647, 0.0], [0.0, 0.0, 48.038502]], "positions": [[1.265826, 1.457488, 47.552222], [1.276195, 1.547096, 7.486314], [1.277053, 1.535586, 15.263156], [4.145147, 1.321961, 7.786586], [4.157395, 1.340628, 15.610741], [1.533786, 4.415327, 47.613798], [1.501853, 4.325039, 7.764838], [1.478506, 4.303415, 15.508371], [4.370805, 4.099904, 8.06511], [4.350001, 4.10962, 15.829281], [0.246808, 0.242961, 1.925885], [0.176531, 0.275974, 9.71964], [0.23277, 0.250846, 17.493931], [2.518524, 2.735933, 1.99599], [2.533383, 2.659996, 9.71964], [2.457279, 2.703638, 17.503747], [1.254624, 1.552432, 4.206552], [1.276195, 1.547096, 11.952966], [1.326029, 1.491885, 19.80821], [4.15784, 1.33838, 3.824838], [4.145147, 1.321961, 11.652694], [4.062706, 1.195773, 19.359986], [1.485323, 4.340054, 3.955629], [1.501853, 4.325039, 11.674443], [1.638058, 4.411873, 19.649117], [4.364739, 4.130478, 3.617467], [4.370805, 4.099904, 11.37417], [4.469383, 4.012354, 19.010219], [5.447598, 5.387199, 5.84539], [5.470469, 5.371026, 13.607496], [3.125731, 2.973647, 5.831413], [3.113617, 2.987004, 13.607496], [3.233664, 2.868431, 21.323965], [0.003316, -0.015361, -0.019504], [0.0, 0.0, 7.775712], [-0.002864, -0.009439, 15.547564], [2.8235, 2.8235, 7.775712], [2.812467, 2.822381, 15.548059], [0.003603, 0.01062, 3.895709], [0.0, 0.0, 11.663568], [-0.009511, -0.038703, 19.432898], [2.804513, 2.831416, 3.891062], [2.8235, 2.8235, 11.663568], [2.892956, 2.828542, 19.428638], [2.869064, 5.607744, 1.920421], [2.842967, 5.623822, 9.71964], [2.828032, 5.601599, 17.466427], [0.028137, 2.751957, 2.131999], [0.043854, 2.769956, 9.71964], [0.031744, 2.721413, 17.357346], [2.809587, 0.030729, 5.824758], [2.804033, 0.023178, 13.607496], [5.603103, 2.895152, 5.830739], [5.603146, 2.877044, 13.607496], [5.678448, 2.930542, 21.52634], [1.229304, 1.613409, 23.040603], [1.156442, 1.671082, 31.209458], [1.155438, 1.671085, 39.415053], [3.981796, 1.13433, 23.716029], [3.979942, 1.152418, 32.06103], [3.983098, 1.151566, 40.270101], [4.146444, 1.203399, -0.087674], [1.773803, 4.573576, 23.215265], [1.667058, 4.494582, 31.209458], [1.670072, 4.49563, 39.42217], [4.468717, 4.010544, 23.912148], [4.490558, 3.975918, 32.06103], [4.491696, 3.975344, 40.269658], [4.538455, 4.038962, 0.166936], [0.509332, 0.165833, 25.4902], [0.535953, 0.152757, 33.685651], [0.52202, 0.151032, 41.87847], [2.308601, 2.935537, 25.490497], [2.287547, 2.976257, 33.685651], [2.300053, 2.957002, 41.874701], [1.171776, 1.663827, 27.976314], [1.156442, 1.671082, 36.161845], [1.121806, 1.682119, 44.332307], [3.988241, 1.153742, 27.11107], [3.979942, 1.152418, 35.310273], [3.951782, 1.100646, 43.59387], [1.675694, 4.49441, 27.945741], [1.667058, 4.494582, 36.161845], [1.726748, 4.540584, 44.246373], [4.505416, 3.968638, 27.1118], [4.490558, 3.975918, 35.310273], [4.526164, 3.932441, 43.546671], [5.286714, 5.417754, 21.323643], [5.113461, 5.493313, 29.588374], [5.111047, 5.494243, 37.786466], [5.252685, 5.46478, 45.989396], [3.36409, 2.672081, 29.590871], [3.359453, 2.670743, 37.786466], [3.242936, 2.772512, 45.954763], [0.045801, -0.025435, 23.454879], [0.0, 0.0, 31.635244], [-0.003678, -0.000966, 39.824369], [2.796377, 2.831522, 23.452492], [2.8235, 2.8235, 31.635244], [2.828425, 2.820021, 39.828691], [2.881662, 2.833734, 0.041473], [0.001963, 0.004264, 27.532198], [0.0, 0.0, 35.736059], [0.030887, -0.030139, 43.899153], [2.835832, 2.821206, 27.533825], [2.8235, 2.8235, 35.736059], [2.801851, 2.817458, 43.926002], [2.889542, 5.433009, 25.468599], [2.883104, 5.429863, 33.685651], [2.880863, 5.418057, 41.88723], [5.597214, 2.618623, 25.454], [5.587396, 2.606363, 33.685651], [5.597296, 2.599665, 41.882272], [2.779005, 0.193308, 21.600527], [2.76377, 0.217508, 29.574815], [2.763896, 0.217137, 37.786466], [2.798325, 0.181292, 45.930011], [0.063024, 3.04099, 29.573296], [0.059604, 3.040637, 37.786466], [-0.02351, 2.934994, 46.009158]]}}, "run_times": ["r²SCAN relaxation of a strained layer in the DFT code, 4 runs (20 atoms): 30 to 39 s each on 16 vCPUs (AMD EPYC).", "r²SCAN bands and permittivity of a strained layer in the DFT code, 2 runs (20 atoms): 53 to 66 s each on 16 vCPUs (AMD EPYC).", "r²SCAN, HSE06, dielectric-dependent hybrid and spin–orbit levels of a strained layer in the DFT code, 2 runs (20 atoms): 131 to 136 s each on 16 vCPUs (AMD EPYC).", "r²SCAN relaxation of the superlattice (120 atoms): 240 s on 16 vCPUs (AMD EPYC)."]}